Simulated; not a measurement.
{"formula": "AgHfSi2O7", "space_group": "C2", "property": "phonon spectrum", "method": {"name": "harmonic phonons by finite displacements in r²SCAN", "program": "The DFT code for the forces and phonopy 4.13 for the interpolation, with our own scripts for the force constants and sums", "known_error": "In our tests of r²SCAN on magnetic insulators, mostly with a U, the highest optical frequency at Γ, without any longitudinal shift, was typically 1% from the measured one and at worst 35% (17 crystals), and the entropy, which lacks the spins' part, up to 22% too low (4)."}, "notes": ["The force constants are from frozen waves at 6 distinct wavevectors, on a superlattice that is at least 9 Å across.", "The LO–TO splitting is from Born charges and ε∞ found by perturbation theory with PBEsol+U, on the crystal as relaxed in PBEsol+U, with a U of 5 eV on Ag, so the longitudinal modes and the highest frequency are less sure than the rest.", "The optical frequencies at Γ are without the shift of the longitudinal modes.", "The sums over the modes are given whether or not the crystal survives to each temperature, and leave out anharmonicity, thermal expansion and the spins' part.", "An instability between the calculated wavevectors could be missed, as could a weak one to a uniform strain.", "The Debye temperature is that of a Debye spectrum with the same mean frequency, and can lie far from the usual one, which rests on the sound waves.", "The dispersion's lines are in the reciprocal axes of the conventional cell, and run from Γ up to the wave that doubles the primitive cell. A point with * is interpolated, which is least sure for the lowest branches, and can make a real mode imaginary. At ζ = 0 the longitudinal modes have their shift for that direction. On a superlattice under 10 Å across, a low mode with * can be off by half or more, as one was in our test of HfVGe. Here the interpolation may well make the lowest modes too soft.", "A negative frequency is an imaginary one.", "Wavevectors q are in the reciprocal axes of the conventional cell. After ≡ comes the shortest equivalent one.", "The values leave out spin–orbit coupling.", "The remaining notes are on the crystal's structure and ground state.", "r²SCAN can choose the wrong magnetic order, or give one to a crystal that really has none."], "caution": "Some of these results are doubtful; see the notes after them.", "values": {"has_imaginary_modes": null, "highest_frequency_cm-1": 1110, "optical_frequencies_at_gamma_cm-1": [26, 113, 129, 145, 146, 179, 192, 209, 257, 261, 325, 342, 346, 367, 384, 433, 436, 479, 483, 505, 521, 557, 700, 846, 869, 875, 918, 961, 1010, 1080], "highest_longitudinal_frequency_at_gamma_cm-1": 1110, "frequencies_at_zone_boundary_cm-1": {"q = (1, 0, 0) ≡ (0, 1, 0)": [14, 83, 120, 122, 136, 146, 165, 183, 197, 200, 232, 235, 246, 323, 324, 362, 379, 382, 434, 453, 477, 483, 497, 523, 547, 727, 842, 872, 907, 938, 960, 1053, 1083], "q = (0, 0, 1/2)": [21, 100, 100, 130, 140, 150, 158, 167, 170, 190, 219, 246, 278, 306, 307, 362, 369, 432, 437, 451, 452, 463, 517, 518, 575, 696, 862, 872, 909, 925, 979, 1053, 1091], "q = (1, 0, 1/2) ≡ (0, 1, 1/2)": [33, 78, 93, 94, 101, 111, 156, 161, 180, 219, 222, 261, 291, 296, 315, 335, 371, 390, 434, 445, 460, 466, 512, 537, 558, 715, 866, 870, 892, 903, 990, 1021, 1089], "q = (1/2, 1/2, 0)": [41, 66, 103, 112, 130, 145, 158, 162, 184, 193, 221, 241, 266, 308, 328, 351, 380, 414, 427, 445, 476, 482, 518, 522, 575, 701, 865, 865, 900, 921, 967, 1036, 1099], "q = (1/2, 1/2, 1/2)": [47, 78, 92, 108, 127, 148, 148, 158, 185, 191, 237, 253, 266, 289, 321, 358, 379, 403, 425, 439, 467, 494, 513, 539, 559, 699, 845, 880, 897, 922, 984, 1032, 1090]}, "dispersion_cm-1": {"(ζ, 0, 0)": {"ζ = 0": [0, 0, 0, 50, 114, 129, 146, 160, 187, 206, 209, 257, 265, 328, 342, 355, 367, 386, 433, 455, 479, 488, 505, 521, 589, 700, 846, 875, 908, 918, 968, 1010, 1099], "ζ = 1/2*": [40, 80, 98, 112, 128, 143, 153, 166, 177, 194, 217, 250, 267, 309, 336, 350, 376, 420, 422, 450, 472, 483, 511, 521, 576, 705, 863, 866, 902, 928, 961, 1034, 1096], "ζ = 1": [14, 83, 120, 122, 136, 146, 165, 183, 197, 200, 232, 235, 246, 323, 324, 362, 379, 382, 434, 453, 477, 483, 497, 523, 547, 727, 842, 872, 907, 938, 960, 1053, 1083]}, "(0, ζ, 0)": {"ζ = 0": [0, 0, 0, 26, 113, 129, 145, 146, 179, 192, 219, 261, 271, 325, 343, 346, 384, 392, 433, 436, 483, 483, 506, 538, 557, 710, 846, 869, 895, 933, 961, 1052, 1080], "ζ = 1/2*": [-8, 60, 82, 111, 128, 145, 149, 156, 183, 193, 227, 250, 259, 323, 333, 351, 383, 388, 431, 443, 482, 483, 503, 541, 542, 718, 846, 870, 901, 935, 960, 1053, 1082], "ζ = 1": [14, 83, 120, 122, 136, 146, 165, 183, 197, 200, 232, 235, 246, 323, 324, 362, 379, 382, 434, 453, 477, 483, 497, 523, 547, 727, 842, 872, 907, 938, 960, 1053, 1083]}, "(0, 0, ζ)": {"ζ = 0": [0, 0, 0, 33, 113, 129, 145, 146, 180, 194, 209, 257, 294, 326, 342, 351, 367, 386, 433, 437, 479, 491, 505, 521, 558, 700, 855, 875, 918, 930, 1010, 1013, 1085], "ζ = 1/4*": [18, 64, 80, 113, 123, 137, 147, 159, 166, 186, 222, 246, 291, 316, 327, 361, 369, 396, 438, 441, 470, 482, 504, 522, 567, 699, 858, 874, 914, 928, 986, 1042, 1087], "ζ = 1/2": [21, 100, 100, 130, 140, 150, 158, 167, 170, 190, 219, 246, 278, 306, 307, 362, 369, 432, 437, 451, 452, 463, 517, 518, 575, 696, 862, 872, 909, 925, 979, 1053, 1091]}}, "density_of_states": {"bin_width_cm-1": 100, "percent_of_modes": [9, 21, 11, 12, 14, 9, 1, 2, 8, 7, 6, 0]}, "mean_frequency_cm-1": 441, "mean_frequency_by_element_cm-1": {"Ag": 116, "Hf": 156, "Si": 580, "O": 489}, "debye_temperature_of_the_mean_frequency_K": 847, "widest_gap_cm-1": 115, "branch_groups": [{"branches": 25, "range_cm-1": [0, 593], "kinetic_energy_percent": {"O": 62, "Si": 14, "Ag": 12, "Hf": 12}}, {"branches": 1, "range_cm-1": [693, 727], "kinetic_energy_percent": {"Si": 54, "O": 45}}, {"branches": 4, "range_cm-1": [842, 938], "kinetic_energy_percent": {"O": 69, "Si": 31}}, {"branches": 2, "range_cm-1": [960, 1054], "kinetic_energy_percent": {"O": 74, "Si": 26}}, {"branches": 1, "range_cm-1": [1080, 1110], "kinetic_energy_percent": {"O": 82, "Si": 18}}], "zero_point_energy_meV_per_atom": 82.1, "vibrational_free_energy_meV_per_atom": {"50 K": 82, "100 K": 80, "200 K": 70, "298 K": 54, "600 K": -28, "1000 K": -189}, "vibrational_entropy_J_per_K_mol_atoms": {"50 K": 1.9, "100 K": 5.4, "200 K": 12.6, "298 K": 18.7, "600 K": 32.6, "1000 K": 44.4}, "isochoric_heat_capacity_J_per_K_mol_atoms": {"50 K": 3.2, "100 K": 7.4, "200 K": 13.5, "298 K": 17.2, "600 K": 22.1, "1000 K": 23.8}, "isochoric_specific_heat_at_298_K_J_per_g_K": 0.416, "mean_on_site_force_constant_N_per_m": {"Ag": 130, "Hf": 375, "Si": 699, "O": 308}, "rms_displacement_along_one_axis_at_298_K_Å": null, "rms_displacement_along_one_axis_at_0_K_Å": null, "rms_displacement_by_axis_at_298_K_Å": null}, "structure": {"cell": {"a": 6.818, "b": 8.541, "c": 4.752, "beta": 103.63}, "sites": [["Ag", "2a", 0, 0, 0], ["Hf", "2a", 0, 0.617, 0], ["Si", "4c", 0.204, 0.2898, 0.414], ["O", "2b", 0, 0.229, 0.5], ["O", "4c", 0.1215, 0.8006, 0.2857], ["O", "4c", 0.1699, 0.4562, 0.2519], ["O", "4c", 0.2444, 0.6532, 0.8011]], "relaxed_in": "r²SCAN", "starting_structure": "a calculated one from the Open Quantum Materials Database"}, "ground_state": {"method": "r²SCAN", "program": "dft", "energy_above_hull_meV_per_atom": 63, "magnetic_order": "antiferromagnetic"}, "notes_on_the_results": {"notes": ["No mode is imaginary at the wavevectors that were calculated. Between them the interpolation dips to 22i cm⁻¹ in a few modes, which is probably its own error. Calculated directly at q = (0, 1/3, 0), where it gave 14i, the lowest mode is 9 cm⁻¹.", "The zone's boundary is listed only where a wave doubles the cell. The softest mode there has 91% of its kinetic energy on Ag. Ag moves furthest.", "The displacements are unsettled and may be far off, and the sums at 50 to 200 K are less sure than the rest, since they rest on the longest waves, which the interpolation makes too soft.", "A mode at Γ or on the zone's boundary is too soft, beside the calculation's noise, to be sure of its frequency or that it's real.", "The forces are those of its calculated antiferromagnetic order at 0 K.", "The remaining notes are on the crystal's structure and ground state.", "Without a U, the gap in r²SCAN of a compound with moments on an open d shell can be several times too narrow."]}, "run_times": {"this_property": ["r²SCAN single point, 174 runs (spin-polarised): from 25 s (22 atoms, 216 k-points) to 5.2 min (66 atoms, 70 k-points) on 16 vCPUs (AMD EPYC), summing to 3.8 h.", "PBEsol+U single point, 4 runs (22 atoms, spin-polarised): from 10 s (20 k-points, light settings) to 16 s (36 k-points) on 4 vCPUs (AMD EPYC), summing to 52 s.", "PBEsol+U single point, 2 runs (22 atoms, spin-polarised): 18 s (160 k-points) and 21 s (144 k-points) on 16 vCPUs (AMD EPYC).", "PBEsol+U search for the lowest filling of the orbitals, 2 runs (22 atoms, 12 k-points, spin-polarised, light settings): 7 to 9 s each on 4 vCPUs (AMD EPYC).", "PBEsol+U relaxation (22 atoms, 72 k-points, spin-polarised, 6 steps): 22 s on 16 vCPUs (AMD EPYC).", "PBEsol+U single point with band energies, 3 runs (22 atoms, 144 k-points, spin-polarised): from 30 s (bands at 65 k-points) to 60 s (bands at 172 k-points) on 16 vCPUs (AMD EPYC), summing to 2.0 min.", "PBEsol+U DFPT permittivity and Born charges with their ground state (22 atoms, 90 k-points, further k-points of its own for the field's response, spin-polarised): 92 s on 16 vCPUs (AMD EPYC).", "phonopy, phonon spectrum and thermal properties from given force constants (11 atoms): 5 s on 4 vCPUs (AMD EPYC).", "phonopy, phonon density of states from given force constants (11 atoms): 4 s on 4 vCPUs (AMD EPYC).", "phonopy, phonon dispersion from given force constants (11 atoms): 2 s on 4 vCPUs (AMD EPYC).", "Together these used 62 vCPU-hours."]}}